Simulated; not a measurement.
{"formula": "LuCu2Si2", "space_group": "I4/mmm", "property": "surface energy and work function", "of": {"face": "(0 0 1)", "termination": "half a plane of Lu, with Si at 1.16 Å beneath it as cut"}, "method": {"name": "r²SCAN on a slab", "program": "dft", "known_error": "In our r²SCAN tests, work functions were 0.2 eV too low on average and up to 0.7 (37 faces of 16 crystals), and five elements' mean surface energies within 21% of measurement; compounds' are untested."}, "notes": ["The surface stress is rough: in our test on one face of a metal, it went from 0.8 to 1.9 N/m with the mesh and the thickness.", "The cut leaves half of one plane on each side, and a face that ends in a whole plane can have very different values.", "The cut breaks 26.4 Lu–Cu (3.15 Å), 26.4 Lu–Si (2.98 Å) and 6.6 Si–Si (2.31 Å) bonds per nm², for the two new faces together.", "The slab is bare and stoichiometric. A learned potential (PET-OMat) chose its cut and starting positions, from which r²SCAN relaxed it. A reconstruction may have been missed, and no other thickness was tried."], "structure": {"cell": {"a": 3.889, "c": 9.936}, "sites": [["Lu", "2a", 0, 0, 0], ["Cu", "4d", 0, 0.5, 0.25], ["Si", "4e", 0, 0, 0.3837]], "relaxed_in": "r²SCAN", "starting_structure": "a calculated one from the Materials Project", "slab": {"atoms": 30, "thickness_A": 14.9, "surface_cell": {"a": 3.89, "b": 7.78, "gamma": 90.0}}}, "values": {"surface_energy_J_per_m2": 1.97, "work_function_eV": 3.55, "tensile_surface_stress_averaged_over_directions_N_per_m": 1.1, "outer_atoms_move_out_from_slab_middle_A": {"Lu": -0.37}}, "ground_state": {"method": "r²SCAN", "program": "dft", "energy_above_hull_meV_per_atom": 0, "magnetic_order": "none"}, "notes_on_the_results": {"notes": ["Another cut of this face gives 1.97 J/m², as the mean of its two sides."]}, "run_times": {"this_property": ["The learned potential PET-OMat, first guess at the structure, which DFT may not use (5 atoms): 16 s on 4 vCPUs (AMD EPYC).", "The learned potential PET-OMat, screening and relaxations of candidate slabs, 3 runs (at most 112 atoms): from 32 s (1 face) to 2.2 min (12 faces) on 16 vCPUs, summing to 3.3 min.", "r²SCAN relaxation in a fixed cell, 5 runs (cell with vacuum): from 20 s (15 atoms, 100 k-points, 4 steps) to 2.0 min (30 atoms, 50 k-points, 5 steps) on 16 vCPUs (Intel Xeon), summing to 5.9 min.", "r²SCAN single point, 6 runs: from 29 s (10 atoms, 1,372 k-points) to 2.2 min (40 atoms, 84 k-points, cell with vacuum) on 16 vCPUs, summing to 6.7 min.", "r²SCAN single point, 4 runs: from 19 s (5 atoms, 14×14×14 k-mesh) to 1.9 min (5 atoms, 2,548 k-points) on 4 vCPUs (Intel Xeon), summing to 4.3 min.", "Together these used 4.5 vCPU-hours.", "These runs were for 5 cuts of its faces together."]}}